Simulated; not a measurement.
{"formula": "Sm3GaO6", "space_group": "Cmc2_1", "property": "Bader charges", "method": {"name": "r²SCAN, with Bader's analysis of the density", "program": "our DFT code", "known_error": "In our tests on ten compounds of lanthanides with 4f in the core, our DFT code's charge on the lanthanide was 0.03 to 0.08 e higher than VASP's, and no other element's differed by more."}, "notes": ["A Bader charge is not an oxidation state: in a salt it's usually smaller, and in an alloy it also counts how the atoms share the space.", "Our own script averages the atoms' charges, and gives any maximum of the density on a bond between two like atoms of a non-metal or metalloid to those atoms.", "The remaining notes are on the crystal's structure and ground state.", "Sm is calculated as trivalent, with its 4f electrons held in the core, so their moment and levels are left out. Its PAW file is pslibrary's, regenerated with an added f projector that was set by agreement with VASP.", "Sm's empty 4f level may really lie below the conduction band, and narrow the gap.", "The gap in r²SCAN is usually too narrow, unless a real 4f level lies inside it."], "structure": {"cell": {"a": 9.072, "b": 11.37, "c": 5.527}, "sites": [["Sm", "4a", 0, 0.1034, 0], ["Sm", "8b", 0.1928, 0.3942, 0.0454], ["Ga", "4a", 0, 0.3077, 0.5782], ["O", "4a", 0, 0.2845, 0.2488], ["O", "4a", 0, 0.4591, 0.7121], ["O", "8b", 0.1554, 0.2386, 0.7489], ["O", "8b", 0.1597, 0.0142, 0.2742]], "relaxed_in": "r²SCAN", "starting_structure": "a measured one from the Crystallography Open Database"}, "values": {"mean_charges_e": {"Sm": 2.19, "Ga": 1.84, "O": -1.4}, "mean_basin_volumes_Å3": {"Sm": 15.4, "Ga": 9.4, "O": 14.5}}, "ground_state": {"method": "r²SCAN", "program": "our DFT code", "energy_above_hull_meV_per_atom": 0, "magnetic_order_without_4f_moments": "none"}, "run_times": {"this_property": ["Our DFT code, r²SCAN single point with Bader charges (20 atoms, 128 k-points): 48 s on 4 vCPUs (AMD EPYC)."]}}